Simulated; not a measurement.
{"formula": "NbMnGe", "space_group": "I4/mmm", "property": "magnetocrystalline anisotropy and orbital moments", "method": {"name": "r²SCAN with spin–orbit coupling, in the projected form, by second variation, summed by tetrahedra, without the spins' canting", "program": "dft", "known_error": "On 20 ferromagnetic metals in our tests, given their measured structures and orders, it had the measured easy direction for 16 and the anisotropy constant within a factor of two for 10, but another order can reverse its sign. r²SCAN has no unique form for spins that can tilt. On 60 random magnets with small cells, in the DFT code but with smearing, older PAW data and coarser k-meshes, the spin–orbit part in its multicollinear form, which we trust less, differed from the projected form's by a median of 21%, and had the other sign for 6."}, "notes": ["The anisotropy field is 2K/M, the magnetic hardness is √(K/μ₀M²), and the bound on the energy product is for a coercivity as large as that field.", "The anisotropy is for 0 K, and includes the dipolar energy. We haven't tested the orbital moments against measurements.", "The remaining notes are on the crystal's structure and ground state.", "r²SCAN can give a metal moments that are too large, or that the real one lacks, and can choose the wrong order."], "values": {"anisotropy_constant_MJ_per_m3": 0.53, "anisotropy_energy_meV_per_magnetic_atom": 0.15, "easy_axis": "c", "direction_is_clear_of_the_k_point_error": true, "anisotropy_field_T": 2.0, "magnetic_hardness_parameter": 1.23, "bound_on_the_energy_product_kJ_per_m3": 88, "spin_magnetisation_T": 0.67, "orbital_moments_μB": {"spins along c": {"Nb": 0.002, "Mn": 0.013}, "spins along a": {"Nb": -0.007, "Mn": 0.025}}}, "structure": {"cell": {"a": 3.641, "c": 13.648}, "sites": [["Nb", "4e", 0, 0, 0.1749], ["Mn", "4c", 0, 0.5, 0], ["Ge", "4e", 0, 0, 0.3726]], "relaxed_in": "r²SCAN", "starting_structure": "a calculated one from the Alexandria database"}, "ground_state": {"method": "r²SCAN", "program": "dft", "energy_above_hull_meV_per_atom": 48, "magnetic_order": "ferromagnetic"}, "notes_on_the_results": {"notes": ["Spin–orbit coupling is added to the collinear state by second variation. In r²SCAN the spin moments within atomic spheres are Nb −0.07, Mn 2.69, Ge −0.05 μB.", "The easy axis is c. Spins at right angles to it, along a, cost 0.149 meV per magnetic atom more, so K = 0.53 MJ/m³, to within about 0.03 from the k-points and how they are summed.", "In meV per magnetic atom, the energy along a less that along c is made of +0.267 from spin–orbit coupling in second variation with smearing, −0.013 from removing the smearing and −0.104 from the dipolar fields between the atoms (without a sample's shape). Half the change in each element's spin–orbit energy is Nb +0.053, Mn +0.186, Ge +0.016. That splits what two elements cause together equally between them, and would add up to the first part if second order were exact.", "Orbital moments are means over a site's atoms, projected on orthogonalised (Löwdin) atomic orbitals, in second variation, and positive where parallel to the atom's spin.", "The dipolar part is summed over the spin density of the run without spin–orbit coupling. It leaves out each atom's field on itself, taking an atom to be all the points that lie nearest to it.", "In its projected form, r²SCAN sees the spin density only along the direction that is being tested, so a tilt of the spins away from that direction has no exchange field. Symmetry lets the spins cant when they lie along some of these directions. The projected form leaves out the energy of that canting, which can exceed the whole anisotropy, and reverse its sign.", "The finest k-mesh has 4,096 points. The directions' energies are summed on it by tetrahedra, which have no smearing but converge more slowly with the k-mesh. The density, the spin and orbital moments and the elements' shares have a Gaussian smearing of 0.1 eV. The PAW data and the cutoff, of 528 eV, are the defaults of the DFT code.", "The remaining notes are on the crystal's structure and ground state.", "The crystal lies 48 meV per atom above another structure of this formula, in space group P-62m."]}, "run_times": {"this_property": ["r²SCAN single point (6 atoms, 512 k-points, spin-polarised): 14 s on 4 vCPUs (Intel Xeon).", "NumPy and SciPy, dipolar sum over the spin density: 3 s on 4 vCPUs (Intel Xeon).", "r²SCAN single point with force-theorem magnetic anisotropy, continued from the converged state, 2 runs (6 atoms, 512 k-points, spin-polarised): 32 s and 1.7 min (4,096-point k-mesh for the non-self-consistent bands) on 4 vCPUs (Intel Xeon).", "Together these used 10 vCPU-minutes."]}}